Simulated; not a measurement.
{"formula": "Ca2Ru2Ge2C", "space_group": "C2/m", "property": "relaxed structure and formation energy", "method": {"name": "r²SCAN", "program": "dft", "known_error": "On alloys and other crystals with few anions or none in our tests, it missed measured formation enthalpies by 0.05 eV per atom and volumes by 1.5% on average. Its competing phases and elements may have used one too. Put on one zero, their energies agreed within 0.13 meV per atom in nine of ten, but about one magnetic run in fifty ended in another state."}, "notes": ["A learned potential took the relaxation's first steps, and DFT finished it. No distortion of lower symmetry was looked for, except any that an order of spins or orbitals brings, so the crystal may be unstable against one.", "The hull is built from a list of measured and predicted phases of these elements, in the same method. Most of those were relaxed by a learned potential and then loosely by DFT, which in a few left the potential's cell as it was.", "In our tests the cohesive energies of 22 transition metals missed by 0.4 eV per atom on average, and a compound carries its elements' errors in proportion.", "The states at the Fermi level are averaged over about 0.1 eV.", "Our list of phases has no other structure of this formula, so none was compared."], "values": {"formation_energy_eV_per_atom": -0.573, "energy_above_hull_meV_per_atom": 0, "cohesive_energy_eV_per_atom": 5.16, "band_gap_eV": 0.0, "states_at_fermi_level_per_eV_per_atom": 0.34, "unenhanced_sommerfeld_coefficient_mJ_per_K2_per_mol_of_atoms": 0.81, "density_g_per_cm3": 5.76, "volume_Å3_per_atom": 18.12, "magnetic_order": "none", "dimensions_of_bonding": 3, "is_polar": false, "nearest_neighbours_Å": {"Ru–C": 1.85, "Ru–Ge": 2.45, "Ca–C": 2.71}, "neighbours": {"Ca": "2 C at 2.71 Å (100° apart), 5 Ge (1 at 3.08 and 4 at 3.20 Å) and 6 Ru at 3.19 to 3.42 Å [1 more Ge at 3.74 Å]", "Ru": "1 C at 1.85 Å, 3 Ge (2 at 2.45 and 1 at 2.47 Å), 2 Ru at 3.02 Å and 6 Ca at 3.19 to 3.42 Å", "Ge": "3 Ru (2 at 2.45 and 1 at 2.47 Å), 1 Ge at 2.82 Å and 5 Ca (1 at 3.08 and 4 at 3.20 Å) [1 more Ca at 3.74 Å]", "C": "2 Ru at 1.85 Å (180° apart) and 4 Ca at 2.71 Å"}, "shortest_distances_of_other_pairs_Å": {"Ca–Ca": 3.5}, "lowest_mixture_of_other_formulas": [{"formula": "CaRuGe", "space_group": "P4/nmm", "share_of_atoms": 0.857, "formation_energy_eV_per_atom": -0.6, "structure_is_from": "OQMD"}, {"formula": "C", "share_of_atoms": 0.143}], "energy_above_that_mixture_meV_per_atom": -59}, "structure": {"cell": {"a": 11.036, "b": 4.144, "c": 7.148, "beta": 129.12}, "sites": [["Ca", "4i", 0.4353, 0, 0.7048], ["Ru", "4i", 0.1977, 0, 0.0893], ["Ge", "4i", 0.1582, 0, 0.7087], ["C", "2a", 0, 0, 0]], "relaxed_in": "r²SCAN", "before_relaxation": {"source": "a calculated one from the Alexandria database", "space_group": "C2/m", "cell": {"a": 11.124, "b": 4.177, "c": 7.194, "beta": 129.22}, "sites": [["Ca", "4i", 0.4354, 0, 0.7054], ["Ru", "4i", 0.1979, 0, 0.0893], ["Ge", "4i", 0.1572, 0, 0.7065], ["C", "2a", 0, 0, 0]]}}, "notes_on_the_results": {"notes": ["The formation energy is relative to fcc Ca, hcp Ru, diamond Ge and graphite.", "The relaxed crystal is itself among the listed phases, one from Alexandria.", "No moments survive from a start with parallel spins."]}, "run_times": {"relaxation_and_ground_state": ["The learned potential PET-MAD, first guess at the structure, which DFT may not use (7 atoms): 10 s on 4 vCPUs (Intel Xeon).", "r²SCAN single point, 3 runs (7 atoms): from 10 s (288 k-points, light settings) to 17 s (288 k-points, spin-polarised, light settings) on 4 vCPUs (AMD EPYC), summing to 40 s.", "r²SCAN single point (7 atoms, 720 k-points): 10 s on 16 vCPUs (AMD EPYC).", "r²SCAN relaxation (7 atoms, 360 k-points, 6 steps): 16 s on 16 vCPUs (AMD EPYC).", "r²SCAN single point with band energies (7 atoms, 360 k-points, bands at 477 k-points): 24 s on 16 vCPUs (AMD EPYC).", "Together these used 17 vCPU-minutes."]}}